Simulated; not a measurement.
{"material": "Fm-3m Ir(110) on Pm-3m LaSn₃(110)", "family": "joints between two conductors", "design": {"substrate": "LaSn3", "film": "Ir", "fit": 1}, "method": "One abrupt interface between two stoichiometric slabs in vacuum, at 0 K, with the film strained to the substrate. Indices are on the axes of each space group's standard setting. Each crystal was relaxed beforehand in r²SCAN+rVV10 in VASP. The learned potential PET-MAD ranked its faces and endings, and with D3 chose the arrangement, and but for magnetic metals and some other magnets set the film's thinning and inner displacements and each slab's far face, which DFT holds as they are. r²SCAN+rVV10 in our DFT code (PAW, 480 eV, dipole correction) relaxed up to 6 Å on each side of the interface, and the same atoms of each slab alone, for up to three pairs of endings. The values are those of the pair with the highest work of separation less the cost of its two cuts, which is the potential's less what the bare slabs gain in DFT.", "check_against_measurements": {"summary": "The works were compared with published values for 30 pairs. The 6 pairs of solid elements, whose values rest on estimated surface energies, were 0.27 J/m² off (root mean square), but the 24 of a metal on a carbide, nitride or boride, mostly measured as liquid drops and then raised by 28% (the median by which the solid metals' calculated surface energies exceed their liquids' measured surface tensions), were 1.3 J/m² too high on average, and their differences hardly beat predicting none (1.15 against 1.26 J/m²). The work functions of 41 faces, nearly all of elements, were 0.31 eV off, and 0.11 eV too low on average. Works between other compounds, and the distance, are unchecked. About a fifth of the library was added after this comparison: most of its magnets, ordered alloys and semimetals, every crystal of over 24 atoms, and those with Pr, Nd or a noble gas.", "properties": {"work of separation": {"bar": "missed, with an error in a change of 1.18 J/m², against a bar of 0.45 and 1.44 for predicting no change", "least_change_taken_as_resolved": "1.45 J/m²"}, "contact potential": {"bar": "missed, with an error in a change of 0.41 eV, against a bar of 0.30 and 0.82 for predicting no change", "least_change_taken_as_resolved": "0.45 eV"}}}, "warnings": ["Nothing tests how far the two crystals would react in time, or whether this interface could be grown. Other faces, endings or oxygen contents can give very different values."], "caution": "Some of these results are doubtful; see the notes after them.", "substrate": {"formula": "LaSn3", "space_group": "Pm-3m", "lattice_lengths_A": [4.781, 4.781, 4.781], "face": "(110)", "cells_in_the_ending": 1, "outer_planes_before_relaxing": "Sn, LaSn at 1.7 Å (the cut goes through a plane of Sn₂, and leaves it partly filled, with Sn)", "on_the_relaxed_bare_face": "each element's outermost atom lies at a depth of 0.0 Å for Sn and 1.5 Å for La", "bare_work_function_eV": 4.15}, "film": {"formula": "Ir", "space_group": "Fm-3m", "lattice_lengths_A": [3.833, 3.833, 3.833], "face": "(110)", "cells_in_the_ending": 1, "outer_planes_before_relaxing": "Ir, Ir at 1.4 Å, Ir at 2.7 Å", "note": "The lattice lengths are the unstrained crystal's, and the bare levels the strained film's.", "bare_work_function_eV": 4.95}, "fit": "3 cells of Ir(110) on 1 of LaSn₃(110), with [1-1-2] along [001], in 32.3 Å² and 43 atoms; the film is strained by +1.9% and +1.9% in the plane and −0.7% along its normal", "values": {"work_of_separation_J_per_m2": 3.86, "shortest_distance_across_A": 2.69, "contact_potential_eV": 0.79}, "standard_errors": {}, "definitions": {"work_of_separation_J_per_m2": "The energy to part the interface into two relaxed slabs, with the film still strained.", "shortest_distance_across_A": "The shortest distance between an atom of the substrate and one of the film.", "contact_potential_eV": "The film's work function less the substrate's, on the bare faces that join."}, "search": ["the learned potential PET-MAD, with D3's dispersion, relaxed 30 placings of 3 pairs of endings, and has a work of separation of 3.56 J/m² for this one", "LaSn₃ ends, before relaxing and in one cell of its face, in Sn, LaSn at 1.7 Å (the cut goes through a plane of Sn₂, and leaves it partly filled, with Sn)"], "other_endings": ["in the same DFT with LaSn₃ ending in Sn₂, LaSn at 1.7 Å, which ranks 0.28 J/m² behind: contact potential +0.73 eV and work of separation 3.56 J/m², with a bare work function of 4.22 eV for LaSn₃ and Ir–Sn nearest across (its joined cell's furthest atom, of Sn, moved 0.88 Å)", "in the same DFT with LaSn₃ ending in LaSn, Sn₂ at 1.7 Å, which ranks 0.42 J/m² behind: contact potential +1.61 eV and work of separation 3.41 J/m², with a bare work function of 3.34 eV for LaSn₃ and Ir–Sn nearest across (its joined cell's furthest atom, of Sn, moved 1.99 Å; less sure, for a rearranged joined cell)"], "bonding": "shortest distance across 2.69 Å (Ir–Sn, the film's atom first); contacts within 1.17 times their covalent radii and 0.7 Å of both atoms' shortest: Ir–Sn 30.9 per nm² at 2.69–2.86 Å, Ir–La 6.2 per nm² at 3.20–3.22 Å", "structure": {"cell_A": [[4.781, 0.0, 0.0], [0.0, 6.762, 0.0], [0.0, 0.0, 38.4]], "symbols": "Sn La Sn Sn Sn La Sn Sn Sn La Sn Sn Sn La Sn Sn Ir Ir Ir Ir Ir Ir Ir Ir Ir Ir Ir Ir Ir Ir Ir Ir Ir Ir Ir Ir Ir Ir Ir Ir Ir Ir Ir", "substrate_atoms": 16, "positions_from_the_learned_potential_A": [[2.37, 1.55, 6.85], [4.77, 3.38, 8.39], [4.75, 6.72, 7.88], [2.39, 5.01, 10.08], [2.4, 1.44, 9.82], [4.78, 0.04, 11.67], [4.77, 3.39, 11.63], [2.39, 1.69, 13.28], [2.39, 5.07, 13.28], [4.77, 3.45, 14.92], [0.03, 0.07, 14.94], [2.38, 4.97, 16.58], [2.38, 1.73, 16.61], [0.0, 6.67, 18.17], [0.72, 2.62, 19.45], [2.51, 5.0, 19.57], [1.62, 0.4, 31.55], [4.01, 0.4, 30.39], [1.62, 0.4, 28.99], [4.01, 0.4, 27.62], [1.62, 0.4, 26.31], [4.01, 0.4, 24.95], [1.62, 0.39, 23.61], [4.02, 0.4, 22.22], [1.63, 0.43, 20.95], [3.22, 2.65, 31.55], [0.82, 2.65, 30.39], [3.21, 2.65, 28.99], [0.82, 2.65, 27.62], [3.21, 2.66, 26.31], [0.82, 2.65, 24.98], [3.2, 2.65, 23.6], [0.8, 2.64, 22.3], [3.17, 2.64, 20.94], [0.03, 4.91, 31.55], [2.42, 4.91, 30.39], [0.03, 4.91, 28.99], [2.41, 4.91, 27.62], [0.02, 4.91, 26.31], [2.42, 4.91, 24.99], [0.04, 4.91, 23.59], [2.43, 4.92, 22.33], [0.06, 4.91, 20.9]], "relaxed_positions_A": [[2.37, 1.55, 6.85], [4.77, 3.38, 8.39], [4.75, 6.72, 7.88], [2.39, 5.01, 10.08], [2.4, 1.44, 9.82], [4.78, 0.04, 11.67], [4.77, 3.39, 11.63], [2.39, 1.69, 13.28], [2.39, 5.07, 13.28], [4.76, 3.47, 14.95], [0.03, 0.08, 14.99], [2.36, 5.0, 16.64], [2.36, 1.64, 16.56], [-0.04, 6.71, 18.29], [0.76, 2.63, 19.51], [2.5, 4.96, 19.63], [1.65, 0.38, 31.58], [4.04, 0.38, 30.42], [1.65, 0.38, 29.02], [4.04, 0.38, 27.65], [1.65, 0.38, 26.34], [4.04, 0.38, 24.99], [1.65, 0.37, 23.64], [4.05, 0.38, 22.26], [1.66, 0.41, 20.97], [3.24, 2.63, 31.58], [0.85, 2.63, 30.42], [3.24, 2.63, 29.02], [0.85, 2.63, 27.65], [3.24, 2.64, 26.34], [0.85, 2.64, 25.02], [3.24, 2.63, 23.63], [0.83, 2.62, 22.34], [3.22, 2.61, 20.99], [0.06, 4.88, 31.58], [2.45, 4.89, 30.42], [0.05, 4.89, 29.02], [2.44, 4.89, 27.65], [0.05, 4.89, 26.34], [2.45, 4.89, 25.02], [0.06, 4.9, 23.64], [2.45, 4.9, 22.36], [0.06, 4.9, 20.96]], "largest_force_eV_per_A": 0.02}, "notes_on_the_results": {"warnings": ["The joined cell has rearranged, moving an atom of Sn in LaSn₃ by 1.6 Å, and another search could end elsewhere."]}, "run_times": ["structure search with the learned potential PET-MAD and D3 (43 atoms): 100 s on 16 vCPUs (AMD EPYC).", "r²SCAN+rVV10 relaxation of a slab in our DFT code, 7 runs (16 to 43 atoms): 21 to 135 s each on 16 vCPUs (AMD EPYC, Intel Xeon).", "r²SCAN+rVV10 single point of a slab in our DFT code, 7 runs (16 to 43 atoms): 20 to 91 s each on 16 vCPUs (AMD EPYC)."]}